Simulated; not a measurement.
{"formula": "Ti5TaSn2", "space_group": "I4/mmm", "property": "electric field gradients and quadrupole couplings", "method": {"name": "r²SCAN", "program": "dft", "known_error": "In our tests on 74 crystals, none a known magnet or with a U, 83 quadrupole couplings lay typically 10% from the measured ones, but small ones can be far off, and in four salts with nearly degenerate d orbitals Fe's Mössbauer splittings were mostly 1.6 to 3 times too large."}, "notes": ["The gradients are for atoms at rest. Vzz is the tensor's principal value of largest size. A coupling is the size of eQVzz/h, for the isotope's tabulated quadrupole moment Q (Stone, IAEA, INDC(NDS)-0833, 2021). A site's number counts its element's sites in the structure's order.", "Spin–orbit coupling is left out, which can move the gradients at and beside Ta and Sn. In our tests it moved some heavy elements' by next to nothing, and Bi's in Bi₂Se₃ by over half.", "The gradients are those of the magnetic state, whose order, uneven filling of the orbitals or slight distortion can give a site a gradient or an asymmetry that the structure's symmetry forbids. Where it makes a site's atoms differ, the largest is given. An NQR line leaves out the hyperfine field of that order, which would split it.", "The remaining notes are on the crystal's structure and ground state.", "r²SCAN can give a metal moments that are too large, or that the real one lacks, and can choose the wrong order."], "caution": "Some of these results are doubtful; see the notes after them.", "structure": {"cell": {"a": 4.857, "c": 12.275}, "sites": [["Ti", "2a", 0, 0, 0], ["Ti", "8g", 0, 0.5, 0.1194], ["Ta", "2b", 0, 0, 0.5], ["Sn", "4e", 0, 0, 0.2496]], "relaxed_in": "r²SCAN", "starting_structure": "a calculated one from the Alexandria database"}, "values": {"sites": {"Ti1": {"Vzz_1e21_V_per_m2": 4.3, "asymmetry": 0.0, "Vzz_axis": "along c (towards a neighbouring Sn)", "isotope": "49Ti", "quadrupole_coupling_size_MHz": 25.7, "highest_NQR_line_MHz": 5.51}, "Ti2": {"Vzz_1e21_V_per_m2": 1.82, "asymmetry": 0.47, "Vzz_axis": "at right angles to c", "isotope": "49Ti", "quadrupole_coupling_size_MHz": 10.9, "highest_NQR_line_MHz": 2.28}, "Ta": {"Vzz_1e21_V_per_m2": 22.6, "asymmetry": 0.0, "isotope": "181Ta", "quadrupole_coupling_size_MHz": 1730, "highest_NQR_line_MHz": 371}, "Sn": {"Vzz_1e21_V_per_m2": -8.27, "asymmetry": 0.0}}}, "ground_state": {"method": "r²SCAN", "program": "dft", "energy_above_hull_meV_per_atom": 69, "magnetic_order": "ferromagnetic", "kind_of_order_is_decided_in_this_method": false}, "notes_on_the_results": {"notes": ["At Ta and Sn, a coarser mesh of k-points may change the gradient by up to a quarter, or by 0.04 × 10²¹ V/m² where it is small.", "The remaining notes are on the crystal's structure and ground state.", "The magnetic order is undecided, since the lowest states are too close to rank with confidence."]}, "run_times": {"this_property": ["r²SCAN single point with electric field gradients, 2 runs (8 atoms, spin-polarised): 34 s (1,600 k-points) and 58 s (3,087 k-points) on 16 vCPUs (Intel Xeon)."]}}